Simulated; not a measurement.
{"formula": "Pd3Ag2Zn", "space_group": "Cmmm", "property": "orbital make-up of the electronic states", "method": {"name": "r²SCAN, with Löwdin's projections of the states", "program": "our DFT code", "known_error": "In our tests on 61 crystals, our DFT code and VASP agreed within 0.05 eV on a centre and 1 point on a share nine times in ten, but another choice of orbitals often changes a share by 10 to 60% of itself, and typically moves a centre by 0.1 eV, or by 0.3 for an early metal's d and 0.7 for a metal's p."}, "notes": ["Our DFT code projects the states on free atoms' orbitals, made orthogonal by Löwdin's method, and our own script averages over energy, so counts and shares are approximate.", "A shell's centre is the mean energy of the middle 80% of its filled states, over all its element's atoms, and its marks are the means around their 10% and 90% points. Its count includes its share of the bonds, so a formally empty shell has one too.", "In our tests against measurement (in arXiv:1505.05245 and arXiv:2007.11150), r²SCAN put the d states of Zn and Cd 1.6 to 3.2 eV too high.", "Energies are from the Fermi level, and states are counted down to −12 eV, or −17 for Zn 3d. A shell may have gaps between its marks, so its centre is a mean and needn't be a level. Weight in a distant band can pull a mark far out, and the centre too.", "Densities of states are of both spins, and are converged to about 5%, except beside narrow peaks and in dips. Those at the Fermi level are averaged over about 0.1 eV, so beside a steep edge they take in its tail."], "caution": "Some of these results are doubtful; see the notes after them.", "values": {"filled_shells": {"Pd 4d": {"electrons_per_atom": 9.6, "centre_eV": -2.37, "lower_mark_eV": -4.8, "upper_mark_eV": -1.0}, "Ag 4d": {"electrons_per_atom": 9.8, "centre_eV": -4.3, "lower_mark_eV": -5.4, "upper_mark_eV": -2.0}, "Zn 3d": {"electrons_per_atom": 10.0, "centre_eV": -7.03, "lower_mark_eV": -7.2, "upper_mark_eV": -6.3}}, "states_at_the_fermi_level_per_eV_per_atom": 0.21, "mean_states_per_eV_per_atom_in_ranges_from_the_fermi_level": {"−1.5 to 0 eV": 1.02, "−0.3 to 0 eV": 0.2, "0 to 0.3 eV": 0.22, "0 to 1.5 eV": 0.26}, "shares_at_the_fermi_level_percent": {"Pd 4d": 33, "Ag 4d": 8, "the rest": 58}, "states_at_the_fermi_level_per_eV_per_atom_of_its_element": {"Pd 4d": 0.14, "Ag 4d": 0.049, "Zn 3d": 0.006}}, "structure": {"cell": {"a": 4.349, "b": 13.05, "c": 6.508}, "sites": [["Pd", "4k", 0, 0, 0.2608], ["Pd", "8n", 0, 0.3266, 0.2736], ["Ag", "2b", 0.5, 0, 0], ["Ag", "2c", 0.5, 0, 0.5], ["Ag", "4i", 0, 0.1659, 0], ["Zn", "4j", 0, 0.1608, 0.5]], "relaxed_in": "r²SCAN", "starting_structure": "a calculated one from the Alexandria database"}, "ground_state": {"method": "r²SCAN", "program": "our DFT code", "energy_above_hull_meV_per_atom": 19, "magnetic_order": "none"}, "notes_on_the_results": {"notes": ["Within 1.5 eV of the Fermi level the density of states, per eV and atom and averaged over about 0.1 eV, is highest (2.04) at −1.00 eV. Within 1.5 eV of the Fermi level it is lowest (0.18) at +0.40 eV.", "The rest of the states lies in shells that aren't named, such as most elements' outer s, or in no orbital, as between the atoms. At the Fermi level it is so large that the named shells are a poor description. Most metals' empty p shells aren't projected on, so their neighbours' counts and shares take in part of that weight."]}, "run_times": {"this_property": ["Our DFT code, r²SCAN single point with density of states (12 atoms, 486 k-points, 2,560-point k-mesh for the density of states): 51 s on 16 vCPUs (AMD EPYC)."]}}